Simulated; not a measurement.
{"formula": "LaYSc", "space_group": "P4/nmm", "property": "a calculation that gave no result", "of": {"calculation": "the spins' linear response", "settings": {"transition": "Néel", "functional": "r2SCAN"}}, "method": {"name": "the spins' linear response, for the crystal as relaxed in r²SCAN", "program": "dft"}, "caution": "The crystal's structure or ground state is in some doubt; see the notes after the results.", "structure": {"origin_choice": 2, "cell": {"a": 3.781, "c": 13.575}, "sites": [["La", "2c", 0.25, 0.25, 0.0961], ["Y", "2c", 0.25, 0.25, 0.7121], ["Sc", "2c", 0.25, 0.25, 0.4424]], "relaxed_in": "r²SCAN", "starting_structure": "a calculated one from the Alexandria database"}, "ground_state": {"method": "r²SCAN", "program": "dft", "energy_above_hull_meV_per_atom": 53, "magnetic_order": "antiferromagnetic", "kind_of_order_is_decided_in_this_method": false}, "notes_on_the_results": {"notes": ["The calculation in r²SCAN gave no ordering temperature. The response couldn't be completed, as happens where a moment dies on the finer mesh or the state is unstable, so there are no values.", "The remaining notes are on the crystal's structure and ground state.", "The magnetic order is undecided, since the lowest states are too close to rank with confidence. DFT often gives a metal weak moments that the real one lacks, so this one's may not be real."]}, "run_times": {"this_calculation": ["r²SCAN single point (12 atoms, 49 k-points, spin-polarised, light settings): 17 s on 4 vCPUs (AMD EPYC).", "r²SCAN single point with exchange couplings, stopped by an error (12 atoms, 242 k-points, spin-polarised): 84 s on 16 vCPUs (AMD EPYC).", "Together these used 24 vCPU-minutes."]}}